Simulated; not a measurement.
{"formula": "KNaLaNbO5", "space_group": "P4/nmm", "property": "lattice thermal conductivity", "of": {"temperature_K": 300}, "method": {"name": "the phonons' Boltzmann equation with three-phonon, four-phonon and isotope scattering, and wave-like tunnelling between branches, on forces from r²SCAN", "program": "The DFT code, phono3py 4.13 and FourPhonon 1.3, with our own scripts for the force constants", "known_error": "In our test of r²SCAN near 300 K on 7 crystals with such strongly damped phonons, it was typically a factor of 1.4 from the measured value, and mostly too low."}, "notes": ["The conductivity is a mean over directions, for the perfect lattice as it is at 0 K, whether or not that survives to this temperature.", "The force constants were fitted to the forces in 66 randomly displaced supercells, with Born charges found by perturbation theory with r²SCAN.", "The strongest bonds set the cubic forces' share, which says little of a loosely held atom.", "The carriers' medians are weighted by the heat that each mode carries, and that of the free path needn't be the product of the other two. These medians follow whichever modes still carry the heat, so more scattering can raise them.", "Branches are counted from the lowest at each wavevector.", "The phonons' mesh has 405 wavevectors, and a listed mode's share of the heat is that of all its equivalent wavevectors together. The modes nearest Γ also stand for the longer waves that the mesh misses, so their shares, and those of the lowest frequencies, depend on the mesh.", "Tunnelling between branches is in the conductivity, and is left out of the shares of the heat and of the medians.", "An element's sites are numbered in the order in which the structure lists them.", "Wavevectors q are in the reciprocal axes of the conventional cell.", "The remaining notes are on the crystal's structure and ground state.", "In a wide-gap oxide of Ti, V, Nb, Ta, Mo or W, the gap in r²SCAN is typically 0 to 15% below the measured edge of absorption, by our tests."], "caution": "Some of these results are doubtful; see the notes after them.", "structure": {"origin_choice": 2, "cell": {"a": 5.796, "c": 8.271}, "sites": [["K", "2a", 0.75, 0.25, 0], ["Na", "2c", 0.25, 0.25, 0.2413], ["La", "2b", 0.75, 0.25, 0.5], ["Nb", "2c", 0.25, 0.25, 0.747], ["O", "2c", 0.25, 0.25, 0.9686], ["O", "8j", 0.0216, 0.0216, 0.6762]], "relaxed_in": "r²SCAN", "starting_structure": "a measured one from the Crystallography Open Database"}, "values": {"conductivity_W_per_m_K": 2.8, "conductivity_by_axis_W_per_m_K": {"a": 3.2, "b": 3.2, "c": 2.1}, "isotopically_pure_conductivity_W_per_m_K": 2.8, "conductivity_in_100_nm_grains_W_per_m_K": 2.1, "conductivity_by_axis_within_one_100_nm_grain_W_per_m_K": {"a": 2.5, "b": 2.5, "c": 1.6}, "frequency_below_which_heat_is_carried_in_100_nm_grains_cm-1": {"50%": 67, "90%": 385}, "percent_of_heat_by_the_lowest_three_branches_in_100_nm_grains": 51, "lattice_thermal_diffusivity_mm2_per_s": 1.3, "isochoric_heat_capacity_MJ_per_m3_K": 2.19, "heat_carriers": {"median_free_path_nm": 30, "median_speed_km_per_s": 2.5, "median_lifetime_ps": 7.5, "percent_of_heat_capacity_that_carries_half_the_heat": 0.6}, "frequency_below_which_heat_is_carried_cm-1": {"50%": 51, "90%": 309}, "percent_of_heat_by_frequency_cm-1": {"0 to 100": 76, "100 to 200": 8, "200 to 300": 5, "300 to 400": 4, "400 to 500": 2, "500 to 600": 3, "over 600": 2}, "percent_of_heat_by_branch": {"1": 18, "2": 23, "3": 22, "4": 3, "5": 8, "6": 2, "7 to 54": 24}, "modes_that_carry_the_most_heat": [{"branch": 3, "at": "q = (1/9, 0, 0)", "equivalent_wavevectors": 4, "frequency_cm-1": 39, "speed_km_per_s": 6.0, "lifetime_ps": 19, "percent_of_heat": 6.7}, {"branch": 2, "at": "q = (1/9, 0, 0)", "equivalent_wavevectors": 4, "frequency_cm-1": 17, "speed_km_per_s": 2.7, "lifetime_ps": 61, "percent_of_heat": 4.2}, {"branch": 2, "at": "q = (1/9, 0, 1/5)", "equivalent_wavevectors": 8, "frequency_cm-1": 32, "speed_km_per_s": 2.9, "lifetime_ps": 24, "percent_of_heat": 4.1}, {"branch": 3, "at": "q = (1/9, 0, 1/5)", "equivalent_wavevectors": 8, "frequency_cm-1": 52, "speed_km_per_s": 4.7, "lifetime_ps": 8.4, "percent_of_heat": 3.7}, {"branch": 3, "at": "q = (1/9, 1/9, 0)", "equivalent_wavevectors": 4, "frequency_cm-1": 49, "speed_km_per_s": 5.2, "lifetime_ps": 13, "percent_of_heat": 3.0}, {"branch": 3, "at": "q = (0, 0, 1/5)", "equivalent_wavevectors": 2, "frequency_cm-1": 40, "speed_km_per_s": 4.7, "lifetime_ps": 20, "percent_of_heat": 3.0}, {"branch": 1, "at": "q = (1/9, 0, 0)", "equivalent_wavevectors": 4, "frequency_cm-1": 16, "speed_km_per_s": 2.5, "lifetime_ps": 49, "percent_of_heat": 2.9}, {"branch": 1, "at": "q = (1/9, 0, 1/5)", "equivalent_wavevectors": 8, "frequency_cm-1": 26, "speed_km_per_s": 2.5, "lifetime_ps": 23, "percent_of_heat": 2.9}], "heat_capacity_weighted_anharmonic_linewidth_percent_of_frequency": 4.4, "cubic_forces_at_classical_thermal_displacements_percent_of_harmonic": 16, "four_phonon_percent_of_heat_carrying_phonons_scattering": 12, "tunnelling_percent_of_conductivity": 13}, "ground_state": {"method": "r²SCAN", "program": "dft", "energy_above_hull_meV_per_atom": 0, "magnetic_order": "none"}, "notes_on_the_results": {"notes": ["The conductivity would be 15% higher without four-phonon scattering, and unchanged in the relaxation-time approximation.", "Our own correction for the longest sound waves, which phono3py's mesh samples poorly, gives 14% of the conductivity.", "The grains' walls are taken to scatter every phonon. The conductivity in grains includes 0.36 W/(m K) of tunnelling, which was calculated again with the walls' scattering added to the modes' widths. The values by axis within one grain include tunnelling.", "Tunnelling isn't calculated again for the mean values without four-phonon scattering and with one isotope of each element, but is held at 0.36 W/(m K).", "By the fitted force constants, the lowest optical mode at Γ is 65 cm⁻¹, moving the atoms mostly along c, with 90% of its kinetic energy on K; and the lowest mode of the waves that double the cell, at M, is 37 cm⁻¹, moving the atoms mostly along c, with 69% of its kinetic energy on K and 17% on O (11% on O2). Under 40 cm⁻¹ the fit can be off by tens of cm⁻¹, and can hide a weak instability. A mode can be low because its atoms are heavy, so these shares needn't show which atom is held most loosely.", "At 300 K its phonons are strongly damped. Heat then also shifts their frequencies, which is left out, and can change the value by a third or more.", "A separate calculation of its harmonic spectrum, by frozen waves, found no imaginary mode at its own wavevectors."]}, "run_times": {"this_property": ["Drawing of randomly displaced supercells: 2 s on 4 vCPUs (AMD EPYC).", "r²SCAN single point, 70 runs: from 10 s (54 atoms, 6 k-points) to 35 s (90 atoms, 9 k-points) on 16 vCPUs, summing to 21 min.", "r²SCAN DFPT permittivity and Born charges with their ground state (18 atoms, 36 k-points, further k-points of its own for the field's response): 12 s on 16 vCPUs (AMD EPYC).", "phono3py and FourPhonon, phonon Boltzmann transport with three-phonon scattering and randomly sampled four-phonon processes, after a fit of force constants to given forces (18 atoms, 405 three-phonon q-points): 2.6 min on 16 vCPUs (Intel Xeon).", "Together these used 6.3 vCPU-hours."]}}